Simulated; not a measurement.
{"formula": "Ti3Ni4", "space_group": "R-3", "property": "phonon spectrum", "method": {"name": "harmonic phonons by finite displacements in r²SCAN", "program": "Our DFT code for the forces and phonopy 4.13 for the interpolation, with our own scripts for the force constants and sums", "known_error": "In our tests of r²SCAN, 11 of 136 crystals with a measured structure had an imaginary mode, and in 7 crystals whose lowest mode was at 20i to 73i cm⁻¹, VASP's lay within 9 cm⁻¹ of it."}, "notes": ["The force constants are from frozen waves at 4 distinct wavevectors, on a superlattice that is at least 10 Å across. The softest waves were calculated again with more k-points.", "The electrons are smeared by 0.15 eV, which weakens any anomaly that comes from the Fermi surface.", "The zone's boundary is listed only where a wave doubles the cell.", "In a metal an imaginary mode can depend on the functional: in our test on a compound without moments, one of about 70i cm⁻¹ in r²SCAN was a real 75 in PBEsol.", "The k-points can move a metal's low modes far: in our tests a denser mesh raised one by half in one metal, and made a large imaginary one real in another.", "The dispersion's lines are in the reciprocal axes of the conventional cell, and run from Γ up to the wave that doubles the primitive cell. A point with * is interpolated, which is least sure for the lowest branches, and can make a real mode imaginary.", "A negative frequency is an imaginary one.", "Wavevectors q are in the reciprocal axes of the conventional cell. After ≡ comes the shortest equivalent one."], "caution": "Some of these results are doubtful; see the notes after them.", "structure": {"cell": {"a": 11.158, "c": 5.004}, "sites": [["Ti", "18f", 0.0427, 0.2193, 0.2181], ["Ni", "3a", 0, 0, 0], ["Ni", "3b", 0, 0, 0.5], ["Ni", "18f", 0.0524, 0.2649, 0.7072]], "relaxed_in": "r²SCAN", "starting_structure": "a calculated one from the Materials Project"}, "values": {"has_imaginary_modes": true, "most_imaginary_frequency_cm-1": -31, "most_imaginary_at": "q = (1/2, 0, 1/2)", "highest_frequency_cm-1": 294, "optical_frequencies_at_gamma_cm-1": [58, 58, 65, 110, 111, 111, 121, 121, 136, 136, 141, 146, 146, 148, 162, 169, 169, 180, 185, 185, 192, 208, 208, 213, 215, 219, 219, 241, 244, 244, 244, 244, 252, 252, 274, 276, 281, 281, 290], "frequencies_at_zone_boundary_cm-1": {"q = (1/2, 0, 1/2)": [-31, 35, 84, 92, 96, 99, 111, 111, 124, 131, 140, 140, 148, 152, 162, 167, 167, 172, 179, 184, 185, 189, 194, 194, 202, 206, 208, 217, 219, 225, 226, 235, 238, 244, 250, 253, 261, 265, 273, 283, 289, 293], "q = (0, 0, 3/2) ≡ (0, 1, 1/2)": [-30, -30, 90, 90, 90, 96, 118, 120, 120, 136, 136, 142, 145, 145, 167, 169, 169, 171, 171, 176, 188, 189, 189, 197, 208, 208, 215, 215, 215, 215, 237, 238, 240, 240, 247, 247, 263, 280, 280, 287, 287, 289], "q = (0, 1/2, 1) ≡ (1/2, 1/2, 0)": [14, 43, 54, 60, 72, 76, 111, 117, 120, 125, 125, 132, 137, 143, 148, 153, 158, 162, 165, 169, 173, 183, 186, 194, 195, 209, 212, 215, 221, 226, 226, 234, 240, 250, 252, 259, 260, 268, 270, 280, 284, 286]}, "dispersion_cm-1": {"(ζ, 0, 0)": {"ζ = 0": [0, 0, 0, 58, 58, 65, 110, 111, 111, 121, 121, 136, 136, 141, 146, 146, 148, 162, 169, 169, 180, 185, 185, 192, 208, 208, 213, 215, 219, 219, 241, 244, 244, 244, 244, 252, 252, 274, 276, 281, 281, 290], "ζ = 3/4*": [-11, 40, 48, 66, 75, 87, 102, 114, 118, 124, 128, 132, 135, 140, 149, 152, 157, 163, 166, 173, 177, 180, 189, 196, 201, 203, 206, 216, 218, 224, 229, 234, 246, 248, 252, 258, 261, 267, 270, 282, 282, 286], "ζ = 7/8*": [-12, 40, 43, 70, 73, 95, 102, 108, 120, 124, 128, 133, 135, 138, 152, 154, 156, 167, 170, 173, 175, 181, 189, 193, 200, 202, 203, 216, 220, 223, 231, 233, 248, 249, 251, 258, 262, 267, 268, 282, 282, 285], "ζ = 3/2": [14, 43, 54, 60, 72, 76, 111, 117, 120, 125, 125, 132, 137, 143, 148, 153, 158, 162, 165, 169, 173, 183, 186, 194, 195, 209, 212, 215, 221, 226, 226, 234, 240, 250, 252, 259, 260, 268, 270, 280, 284, 286]}, "(ζ, ζ, 0)": {"ζ = 0": [0, 0, 0, 58, 58, 65, 110, 111, 111, 121, 121, 136, 136, 141, 146, 146, 148, 162, 169, 169, 180, 185, 185, 192, 208, 208, 213, 215, 219, 219, 241, 244, 244, 244, 244, 252, 252, 274, 276, 281, 281, 290], "ζ = 1/3*": [30, 39, 47, 56, 74, 79, 107, 115, 116, 122, 127, 130, 136, 138, 147, 152, 158, 159, 164, 167, 177, 184, 189, 196, 200, 209, 212, 214, 219, 225, 228, 233, 242, 250, 251, 257, 258, 270, 271, 280, 284, 287], "ζ = 1/2": [14, 43, 54, 60, 72, 76, 111, 117, 120, 125, 125, 132, 137, 143, 148, 153, 158, 162, 165, 169, 173, 183, 186, 194, 195, 209, 212, 215, 221, 226, 226, 234, 240, 250, 252, 259, 260, 268, 270, 280, 284, 286]}, "(0, 0, ζ)": {"ζ = 0": [0, 0, 0, 58, 58, 65, 110, 111, 111, 121, 121, 136, 136, 141, 146, 146, 148, 162, 169, 169, 180, 185, 185, 192, 208, 208, 213, 215, 219, 219, 241, 244, 244, 244, 244, 252, 252, 274, 276, 281, 281, 290], "ζ = 3/4*": [59, 59, 62, 81, 81, 104, 104, 113, 123, 123, 133, 135, 135, 143, 151, 164, 164, 172, 172, 174, 180, 196, 197, 197, 202, 202, 208, 216, 216, 216, 236, 236, 240, 240, 243, 254, 265, 265, 273, 282, 286, 286], "ζ = 3/2": [-30, -30, 90, 90, 90, 96, 118, 120, 120, 136, 136, 142, 145, 145, 167, 169, 169, 171, 171, 176, 188, 189, 189, 197, 208, 208, 215, 215, 215, 215, 237, 238, 240, 240, 247, 247, 263, 280, 280, 287, 287, 289]}}, "density_of_states": {"bin_width_cm-1": 20, "percent_of_modes": [1, 2, 2, 3, 4, 6, 11, 7, 11, 9, 11, 9, 9, 7, 7], "percent_imaginary": 1.2}, "mean_frequency_cm-1": null, "zero_point_energy_meV_per_atom": null, "vibrational_entropy_J_per_K_mol_atoms": null, "isochoric_heat_capacity_J_per_K_mol_atoms": null}, "ground_state": {"method": "r²SCAN", "program": "our DFT code", "energy_above_hull_meV_per_atom": 16, "magnetic_order": "none"}, "notes_on_the_results": {"notes": ["There are imaginary modes at 2 of the 4 wavevectors that were calculated. The lowest calculated mode is 31i cm⁻¹ at q = (1/2, 0, 1/2). It has 80% of its kinetic energy on Ni and 20% on Ti, and moves the atoms mostly perpendicular to c. Ni moves furthest. So the crystal, as calculated, would distort at 0 K, unless zero-point motion prevents it. Heat can make such a structure stable, which harmonic phonons can't show.", "The sums over the modes don't count as values, since they need every mode to be real. With every imaginary mode, which is 1.2% of all, taken as a real one of the same size, the sums over the zone give a mean frequency of 179 cm⁻¹, a zero-point energy of 33.4 meV per atom, and at 298 K an entropy of 32.3 and a heat capacity of 23.3 J/(K·mol of atoms)."]}, "run_times": {"this_property": ["Our DFT code, r²SCAN single point, 124 runs: from 23 s (14 atoms, 216 k-points) to 10 min (28 atoms, 320 k-points) on 16 vCPUs, summing to 5.9 h.", "phonopy, phonon spectrum and thermal properties from given force constants (14 atoms): 3 s on 4 vCPUs (AMD EPYC).", "phonopy, phonon density of states from given force constants (14 atoms): 2 s on 4 vCPUs (AMD EPYC).", "phonopy, phonon dispersion from given force constants (14 atoms): 2 s on 4 vCPUs (AMD EPYC).", "Together these used 95 vCPU-hours."]}}